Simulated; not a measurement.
{"series": "The residual resistivity of amorphous Ti–Al–N with about 25 at.% N", "what_changes": "the share of Al, in place of Ti", "about": "These values are gathered from the members' own records, and the series may have further members that aren't given here. A pair of members is compared in the methods that have both. The methods disagree on it if two put it in opposite orders, each by more than any stated margin, and it's otherwise too close to tell if one is within that margin. Signs are counted likewise. A percentage is null where the mean size is within the margin. Agreement between methods doesn't show that they're right.", "quantities": [{"quantity": "the residual resistivity, in µΩ·cm", "methods_and_checks": ["The Kubo–Greenwood formula on plane-wave DFT in VASP, with our own extrapolation from an added scattering rate η to none, in three glasses of about 140 atoms that a learned potential quenched, with their atoms at rest after relaxations by a learned potential and then PBEsol. The cells' scatter leaves a value unsure by several per cent or more, in all the methods alike, so close members' order is unsure. We haven't tested the size of the glass's cell, or the speed of its quench. This method missed its lab check on glasses. r²SCAN (or PBEsol, for one with moments) was off by a factor of 1.5 on average, where our limit for passing is 1.35, against the measured resistivities of 14 amorphous alloys of transition metals with Si, Al or N. It was too low for 12 of them, and sevenfold too low for the richest in Si. It also put two of Ti with Si in the wrong order, among three pairs that differ only in composition. All were of two elements, only one had N, and none had Cu, Ru, Rh, Ir, B, C, O or two transition metals."], "members": [{"member": "15.0 at.% Al", "note": "A glass began to crystallise in its first quench, and was cooled again faster.", "r²SCAN": 223.0, "PBEsol": 208.0, "LDA": 205.0}, {"member": "30.0 at.% Al", "r²SCAN": 219.0, "PBEsol": 211.0, "LDA": 210.0}, {"member": "45.0 at.% Al", "note": "Its elements have begun to part, on the scale of the whole cell, so the value may depend on the cell's size.", "r²SCAN": 197.0, "PBEsol": 189.0, "LDA": 188.0}], "agreement": {"margin": 10.0, "all methods": {"on_each_member's_sign": {"agree": 3, "disagree": 0}, "on_each_pair's_order": {"agree": 2, "disagree": 0, "too_close_to_tell": 1}}, "PBEsol against r²SCAN": {"on_each_member's_sign": {"agree": 3, "disagree": 0}, "on_each_pair's_order": {"agree": 2, "disagree": 0, "too_close_to_tell": 1}, "mean_difference": -10.3, "mean_absolute_difference_as_percent_of_the_mean_size": 4.9, "mean_absolute_difference_in_changes_between_members_as_percent_of_their_mean_size": 26.9}, "LDA against r²SCAN": {"on_each_member's_sign": {"agree": 3, "disagree": 0}, "on_each_pair's_order": {"agree": 2, "disagree": 0, "too_close_to_tell": 1}, "mean_difference": -12.0, "mean_absolute_difference_as_percent_of_the_mean_size": 5.6, "mean_absolute_difference_in_changes_between_members_as_percent_of_their_mean_size": 34.6}}}]}